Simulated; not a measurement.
{"formula": "Au3Ge2Sb2", "space_group": "P-1", "property": "Bader charges", "method": {"name": "r²SCAN, with Bader's analysis of the density", "program": "our DFT code", "known_error": "In our tests on over 100 crystals, our DFT code's and VASP's mean charges of an element differed by 0.01 e in the median, and by about 0.3 e at most, in perchlorates, where our DFT code's match a calculation with all the electrons."}, "notes": ["A Bader charge is not an oxidation state: in a salt it's usually smaller, and in an alloy it also counts how the atoms share the space.", "Our own script averages the atoms' charges, and gives any maximum of the density on a bond between two like atoms of a non-metal or metalloid to those atoms.", "Electrons between the atoms, as in an electride, count as an atom's unless the density has a maximum there.", "The values leave out spin–orbit coupling.", "The remaining notes are on the crystal's structure and ground state.", "The crystal's structure is within 0.1 Å of space group C2/m."], "structure": {"cell": {"a": 4.062, "b": 6.514, "c": 6.38, "alpha": 79.2, "beta": 71.83, "gamma": 72.04}, "sites": [["Au", "1a", 0, 0, 0], ["Au", "2i", 0.1328, 0.4678, 0.2682], ["Ge", "2i", 0.4136, 0.284, 0.8864], ["Sb", "2i", 0.285, 0.8304, 0.5986]], "relaxed_in": "r²SCAN", "starting_structure": "a calculated one from the Alexandria database"}, "values": {"mean_charges_e": {"Au": -0.53, "Ge": 0.47, "Sb": 0.32}, "mean_basin_volumes_Å3": {"Au": 22.9, "Ge": 17.1, "Sb": 24.4}}, "ground_state": {"method": "r²SCAN", "program": "our DFT code", "energy_above_hull_meV_per_atom": 123, "magnetic_order": "none"}, "run_times": {"this_property": ["Our DFT code, r²SCAN single point with Bader charges (7 atoms, 660 k-points): 29 s on 16 vCPUs (Intel Xeon)."]}}